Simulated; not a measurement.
{"formula": "Ba2H3Br", "space_group": "P-3m1", "property": "surface energy and band edges", "of": {"face": "(1 0 -1 0)", "termination": "half a plane of HBr, with BaH at 1.29 Å beneath it as cut"}, "method": {"name": "r²SCAN on a slab, with HSE06 for the band edges that are marked so", "program": "dft", "known_error": "In our tests on ten faces, ionisation energies were on average 0.4 eV off in HSE06 and 0.8 in r²SCAN, and up to 1.1 and 1.7 too low (MgO), and seven faces' affinities 0.3 and 0.4 eV off on average, and up to 0.9 and 1.2; the surface energy is untested."}, "notes": ["The band edges are the crystal's own, and leave out the face's states in the gap.", "The cut leaves half of one plane on each side, and a face that ends in a whole plane can have very different values.", "The cut breaks 14.7 Ba–H (2.60 to 2.98 Å) and 8.8 Ba–Br (3.46 Å) bonds per nm², besides 8.8 H–H (2.82 Å) contacts, for the two new faces together.", "The slab is bare and stoichiometric. A learned potential (PET-OMat) chose its cut and starting positions, from which r²SCAN relaxed it, with its middle held. A reconstruction may have been missed.", "The remaining notes are on the crystal's structure and ground state.", "The gap in r²SCAN is typically 20 to 30% too narrow, by our tests."], "values": {"surface_energy_J_per_m2": 0.51, "ionisation_energy_eV": 4.46, "electron_affinity_eV": 1.81, "ionisation_energy_hse06_eV": 4.74, "electron_affinity_hse06_eV": 1.64, "gap_at_face_eV": 2.41, "empty_surface_states_below_conduction_bottom_eV": 0.24, "tensile_surface_stress_averaged_over_directions_N_per_m": -0.2, "outer_atoms_move_out_from_slab_middle_A": {"H": -0.45, "Br": -0.21}}, "structure": {"cell": {"a": 4.457, "c": 7.623}, "sites": [["Ba", "2d", "1/3", "2/3", 0.1967], ["H", "1a", 0, 0, 0], ["H", "2d", "1/3", "2/3", 0.8481], ["Br", "1b", 0, 0, 0.5]], "relaxed_in": "r²SCAN", "starting_structure": "a measured one from the Crystallography Open Database", "slab": {"atoms": 72, "thickness_A": 23.2, "surface_cell": {"a": 7.62, "b": 8.91, "gamma": 90.0}}}, "ground_state": {"method": "r²SCAN", "program": "dft", "energy_above_hull_meV_per_atom": 0, "magnetic_order": "none"}, "run_times": {"this_property": ["The learned potential PET-OMat, first guess at the structure, which DFT may not use (6 atoms): 7 s on 4 vCPUs (Intel Xeon).", "The learned potential PET-OMat, screening and relaxations of candidate slabs, 3 runs (at most 128 atoms): from 27 s (1 face) to 3.1 min (12 faces) on 16 vCPUs, summing to 4.2 min.", "r²SCAN relaxation in a fixed cell (60 atoms, 4 k-points, cell with vacuum, 6 steps): 47 s on 4 vCPUs (AMD EPYC 9R45).", "r²SCAN relaxation in a fixed cell, 5 runs (cell with vacuum): from 6 s (24 atoms, 12 k-points, 4 steps) to 66 s (84 atoms, 4 k-points, 4 steps) on 16 vCPUs, summing to 2.8 min.", "r²SCAN single point, 7 runs (cell with vacuum): from 16 s (48 atoms, 9 k-points) to 49 s (60 atoms, 9 k-points) on 16 vCPUs (Intel Xeon), summing to 3.8 min.", "r²SCAN single point, 5 runs: from 9 s (12 atoms, 60 k-points) to 34 s (24 atoms, 15 k-points, cell with vacuum) on 4 vCPUs, summing to 1.7 min.", "r²SCAN single point with band energies, 3 runs (cell with vacuum): from 27 s (36 atoms, 15 k-points, bands at 26 k-points) to 2.1 min (84 atoms, 9 k-points, bands at 20 k-points) on 16 vCPUs (Intel Xeon), summing to 4.4 min.", "r²SCAN single point with band energies (6 atoms, 75 k-points, bands at 1 k-point): 5 s on 4 vCPUs (Intel Xeon).", "HSE06 single point with band energies (6 atoms, 75 k-points, bands at 3 k-points): 9 s on 16 vCPUs (AMD EPYC).", "HSE06 single point, 3 runs (cell with vacuum): from 23 s (24 atoms, 6 k-points) to 66 s (48 atoms, 4 k-points) on 16 vCPUs, summing to 2.2 min.", "Together these used 4.8 vCPU-hours.", "These runs were for 3 cuts of its faces together."]}}